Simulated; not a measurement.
{"formula": "NiRh2Pd2", "space_group": "P-3m1", "property": "plasma frequency and Fermi velocity", "method": {"name": "r²SCAN", "program": "The DFT code and BoltzTraP2 26.3.1", "known_error": "In our tests on 28 metals, its plasma frequencies missed the measured ones by 13% in the median and were mostly too high, most of all in the magnets Fe and FeSn, at 1.7 and 2.6 times the measured."}, "notes": ["BoltzTraP2 interpolated the bands from 954 irreducible k-points. The sums over the Fermi surface are at 300 K, without spin–orbit coupling. The plasma frequency is Drude's, unscreened. All electrons are taken to have one mean free path λ, which isn't calculated. Correlations that make electrons heavier are left out.", "These are the figures of the magnetic order that is given, and can change much with that order.", "The remaining notes are on the crystal's structure and ground state.", "r²SCAN can give a metal moments that are too large, or that the real one lacks, and can choose the wrong order."], "caution": "The crystal's structure or ground state is in some doubt; see the notes after the results.", "structure": {"cell": {"a": 2.713, "c": 10.888}, "sites": [["Ni", "1a", 0, 0, 0], ["Rh", "2d", "1/3", "2/3", 0.4011], ["Pd", "2d", "1/3", "2/3", 0.8099]], "relaxed_in": "r²SCAN", "starting_structure": "a calculated one from the Alexandria database"}, "values": {"plasma_frequency_eV": 6.07, "rms_fermi_velocity_1e5_m_per_s": 4.2, "resistivity_times_mean_free_path_1e-16_ohm_m2": 6.63, "lowest_plasma_frequency_eV": 4.63, "highest_plasma_frequency_eV": 6.68, "resistivity_times_mean_free_path_along_best_axis_1e-16_ohm_m2": 5.3, "resistivity_times_mean_free_path_along_worst_axis_1e-16_ohm_m2": 13.3, "spin_polarisation_of_current_percent": 10}, "ground_state": {"method": "r²SCAN", "program": "dft", "energy_above_hull_meV_per_atom": 79, "magnetic_order": "ferromagnetic", "kind_of_order_is_decided_in_this_method": false}, "notes_on_the_results": {"notes": ["The plasma frequency is 6.68 eV in the ab plane and 4.63 along c, with a root mean square of 6.07.", "The resistivity times λ is 5.30 × 10⁻¹⁶ Ω m² in the ab plane and 13.3 along c, with a harmonic mean of 6.63.", "The mean plasma frequency is 4.51 eV for the majority spin and 4.07 eV for the minority spin, which add in squares. In these sums the two spins have 0.44 and 0.67 states per eV and atom, with root-mean-square velocities of 4.94 and 3.63 × 10⁵ m/s. With one relaxation time, the current's spin polarisation is 10%, in favour of the majority spin.", "The remaining notes are on the crystal's structure and ground state.", "The magnetic order is undecided, since the lowest states are too close to rank with confidence.", "The ground state leaves out spin–orbit coupling, which is strong on Rh, and can change or remove the moments, and with them the order and any gap."]}, "run_times": {"this_property": ["r²SCAN single point with band energies, 6 runs (5 atoms, 1,800 k-points, spin-polarised): from 22 s (bands at 147 k-points) to 32 s (bands at 477 k-points) on 16 vCPUs (Intel Xeon), summing to 2.7 min.", "BoltzTraP2, band interpolation and Boltzmann transport, 3 runs (5 atoms, 22 bands): from 37 s (147 irreducible k-points) to 48 s (954 irreducible k-points) on 4 vCPUs (AMD EPYC), summing to 2.1 min.", "Together these used 51 vCPU-minutes."]}}